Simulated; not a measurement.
{"formula": "NiAl2O4", "space_group": "Imma", "property": "infrared spectrum", "method": {"name": "PBEsol+U (U = 6.2 eV on Ni), from the harmonic vibrations at Γ and the Born charges", "program": "dft", "known_error": "In our tests of r²SCAN on 200 measured infrared and Raman lines of 41 crystals, half of the frequencies were within 1.6% and nine in ten within 7%, soft ones worst, but no intensity was compared with a measurement; none of those tests was in PBEsol+U."}, "notes": ["By symmetry, the optical modes are 5Ag + 2B1g + 4B2g + 4B3g, seen in Raman spectra alone; 8B1u + 6B2u + 6B3u, seen in infrared spectra alone; and 4Au, seen in neither.", "The lines are at their harmonic, transverse frequencies. Stability away from Γ wasn't calculated. Only some are described one by one, mostly the strongest. Intensities are areas, averaged over directions and for a mole of the formula as it's written. A relative one has the largest as 100, and is null where symmetry forbids the line. Brackets give the direction of the field that is absorbed. Only the main shares of the kinetic energy are given. A line with no motion named may still stretch bonds.", "The remaining notes are on the crystal's structure and ground state.", "In our tests on oxides of divalent Mn or Ni, the gap in r²SCAN with a U was mostly too narrow, by up to 1.8 eV.", "r²SCAN+U can choose the wrong magnetic order, or give one to a crystal that really has none."], "caution": "Some of these results are doubtful; see the notes after them.", "structure": {"cell": {"a": 5.689, "b": 5.861, "c": 7.936}, "sites": [["Ni", "4e", 0, 0.25, 0.6344], ["Al", "4a", 0, 0, 0], ["Al", "4c", 0.25, 0.25, 0.25], ["O", "8h", 0, 0.0358, 0.2382], ["O", "8i", 0.2214, 0.25, 0.0096]], "relaxed_in": "r²SCAN+U (U = 2.4 eV on Ni)", "starting_structure": "a calculated one from the Materials Project"}, "values": {"infrared_active_lines": 20, "strongest_line_cm-1": 472, "its_intensity_km_per_mol": 848, "total_intensity_km_per_mol": 5030, "highest_polar_longitudinal_frequency_cm-1": 801, "lines": [{"frequency_cm-1": 189, "symmetry": "Ag", "relative_intensity": null, "raman_active": true, "kinetic_energy": "Ni 93%"}, {"frequency_cm-1": 441, "symmetry": "B2u (∥ b)", "relative_intensity": 70, "raman_active": false, "kinetic_energy": "O 61%, Al 39%", "motion": "stretches Al–O"}, {"frequency_cm-1": 472, "symmetry": "B1u (∥ c)", "relative_intensity": 100, "raman_active": false, "kinetic_energy": "Al 65%, O 31%", "motion": "stretches Al–O"}, {"frequency_cm-1": 493, "symmetry": "B2u (∥ b)", "relative_intensity": 74, "raman_active": false, "kinetic_energy": "O 57%, Al 40%", "motion": "stretches Al–O"}, {"frequency_cm-1": 495, "symmetry": "B3u (∥ a)", "relative_intensity": 84, "raman_active": false, "kinetic_energy": "Al 58%, O 36%", "motion": "stretches Al–O"}, {"frequency_cm-1": 530, "symmetry": "B3u (∥ a)", "relative_intensity": 47, "raman_active": false, "kinetic_energy": "Al 51%, O 44%"}, {"frequency_cm-1": 537, "symmetry": "B1u (∥ c)", "relative_intensity": 39, "raman_active": false, "kinetic_energy": "O 51%, Al 43%"}, {"frequency_cm-1": 617, "symmetry": "B2u (∥ b)", "relative_intensity": 55, "raman_active": false, "kinetic_energy": "Al 74%, O 25%", "motion": "stretches Al–O"}, {"frequency_cm-1": 633, "symmetry": "B3u (∥ a)", "relative_intensity": 37, "raman_active": false, "kinetic_energy": "O 65%, Al 34%", "motion": "stretches Al–O"}, {"frequency_cm-1": 755, "symmetry": "Ag", "relative_intensity": null, "raman_active": true, "kinetic_energy": "O 100%", "motion": "stretches Ni–O and Al–O"}], "all_absorbing_lines_cm-1": [216, 230, 237, 239, 256, 378, 441, 452, 471, 472, 493, 495, 530, 537, 582, 617, 632, 633, 658, 745], "their_relative_intensities": [6, 3, 4, 1, 0, 3, 70, 20, 2, 100, 74, 84, 47, 39, 12, 55, 27, 37, 9, 0]}, "ground_state": {"method": "r²SCAN+U", "program": "dft", "energy_above_hull_meV_per_atom": 60, "magnetic_order": "antiferromagnetic"}, "notes_on_the_results": {"notes": ["Perturbation theory here doesn't take r²SCAN+U with spin, so the crystal was relaxed again in PBEsol+U, with a U of 6.2 eV on Ni. These results are for that crystal, and the structure that is given is the one from which it began. The new cell is 0.6% larger, and its gap on the k-mesh is 3.24 eV.", "The second strongest line, at 495 cm⁻¹, is 84% as strong as the strongest, so a small error could make them change places.", "The Born charges, as means over directions and each element's atoms, are 2.03 for Ni, 2.96 for Al and −1.99 for O.", "The remaining notes are on the crystal's structure and ground state.", "The crystal's relaxation began in space group Fd-3m with 14 atoms in the primitive cell, and didn't keep that symmetry.", "The crystal lies 60 meV per atom above another structure of this formula, one from OQMD in space group P4_122."]}, "run_times": {"this_property": ["PBEsol+U single point (28 atoms, 36 k-points, spin-polarised): 14 s on 4 vCPUs (AMD EPYC).", "PBEsol+U single point (28 atoms, 150 k-points, spin-polarised): 27 s on 16 vCPUs (Intel Xeon).", "PBEsol+U relaxation (28 atoms, 36 k-points, spin-polarised, 8 steps): 26 s on 16 vCPUs (AMD EPYC).", "PBEsol+U single point with band energies, 3 runs (28 atoms, 150 k-points, spin-polarised): from 17 s (bands at 25 k-points) to 45 s (bands at 72 k-points) on 16 vCPUs (AMD EPYC), summing to 1.7 min.", "PBEsol+U DFPT Γ-point phonons, permittivity and Born charges with their ground state (28 atoms, 36 k-points, 144-point k-mesh for the field's response in a reduced basis, spin-polarised): 33 min on 16 vCPUs (AMD EPYC).", "Together these used 9.6 vCPU-hours."]}}